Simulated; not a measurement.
{"step": "Ir(C2H4)2(acac)* → Ir(C2H4)2* + acac*", "covered_by": "CO*, 9 in the cell, or 5.6 a nm²", "abbreviations": {"acac": "acetylacetonate, C5H7O2"}, "face": "Ir(111)", "about": "Part of a network of reactions for the thermal atomic layer deposition of Ir on itself. The slab was cut from the crystal at rev-vdW-DF2's lattice (a = 3.859 Å), and is 11.1 Å thick, with its lowest 67% of atoms held. In rev-vdW-DF2's tests of this slab with Cl, CO and an adatom, a finer k-mesh than the energies' moved an energy of adsorption by up to 0.02 eV (1.0%), a wider cell (where the site was the same) by 0.05 eV (2.3%), and more held layers by 0.06 eV (2.9%), where the percentages are of those energies' mean size.", "method": "Plane-wave PAW DFT in our DFT code. rev-vdW-DF2 made the structures and vibrations, from starts that learned potentials proposed, and r²SCAN+rVV10, optB88-vdW and RPBE are single points on those structures. optB88-vdW is close kin to rev-vdW-DF2, so their agreement shows little. RPBE has no dispersion, so it binds large fragments too weakly, to the slab and to each other. A star marks what is adsorbed. Energies are electronic, with no zero-point energy unless they say so. PET-MAD ran with D3 dispersion. The slab is Ir150, with its lowest 100 atoms held, in a cell of 1.61 nm² by 30 Å, with a dipole correction. Its k-mesh is 2×2 shifted for structures and 3×3 shifted for energies, which are extrapolated from a Gaussian smearing of 0.2 eV. Each energy had a search for lower electronic states. rev-vdW-DF2's also tested for a magnet, and the other methods have spin only where it found one. In a bond or a structure the slab's atoms are marked (s) and the layer's (l), and z is from the slab's highest atom under the layer alone. Atoms count as bonded within 1.22 times the sum of their covalent radii plus 0.1 Å, and hollows of different stacking aren't told apart. Wavenumbers are with the slab held still, so by the reduced mass the stretch of a bond to one of its atoms is too low, by up to about half where that atom is much the lighter. The layer is held still too, so the stretch of a heavy atom's bond to one of its light atoms can be several times too low. The layer's copies are spectators, and whatever the equation names is added to them. Every structure has that same count, which stay whole on the slab but are arranged anew, and its energy is taken against the layer alone, as its own search arranged it, which needn't be the lowest way. What is added can squeeze the spectators into the rest of a small cell, which can cost more than on a wide face at this coverage. Only a metal atom that is added, bare or in a complex, may bond to spectators, and not if one of its ligands is their like. Any other bond to one counts as another species, and so as another step. Whether such a layer would form, or last at a process's temperature, isn't tested here. Each reactant and product is at its lowest found, in a cell of its own with the whole layer. But Ir(C2H4)2(acac)* was sought by landing the free molecule, so a lower form may lie behind a barrier. A path may pass through such a form, and the values still count from the given one.", "the_layer_alone_in_rev-vdW-DF2": {"copies_by_their_bonds": {"C to 1 Ir": 9}}, "search": "The learned potential PET-MAD began 32 scans, tried tops in 144 further arrangements of the spectators, and refined the lowest. DFT tried 3 of its lowest paths, and a lower one may exist. Moves between sites, of the spectators too, are taken to be faster than the step.", "known_errors": ["Against 15 barriers of small molecules on Ru, Rh, Ir and NiAl, derived from measurements (three are those of functionals that match molecular beams, one of them RPBE), the mean absolute error was 0.41 eV (46% of the mean size) in rev-vdW-DF2, 0.50 (55%) in r²SCAN+rVV10, 0.35 (39%) in optB88-vdW and 0.16 (18%) in RPBE. On average rev-vdW-DF2 put the 7 from the gas 0.56 eV (77%) too low, the 5 splittings on the surface 0.29 eV (31%) too low and the 3 recombinations 0.28 eV (22%) too high. In rev-vdW-DF2, 29 differences between them of over 0.2 eV (0.87 on average) were 58% off, and 86% had the right sign. So rev-vdW-DF2 missed our pass mark (0.2 eV and 25%, with differences under 50% off and 85% right in sign). RPBE met it. Trends between faces are barely tested. No measured case had a halogen, a precursor or a large ligand, or was on Mo or a silicide.", "In all 26 whole reactions that were checked against tabulated enthalpies (of metal halides, carbonyls and RuO₄), all four methods put the way from the gaseous precursor to the film too far uphill, by a mean 1.6 to 1.9 eV a molecule (47% to 57% of the mean size). Their spread doesn't show this error, and how it's shared among the steps is unknown.", "That check is of clean faces. Among spectators only two values were checked, water's binding among O on Ru and CO's barrier to burning among O on Rh (with 0.44 of a layer, against the measured 0.5), and the mean absolute error was 0.18 eV (20% of the mean size) in rev-vdW-DF2, 0.33 (37%) in r²SCAN+rVV10, 0.18 (21%) in optB88-vdW and 0.27 (30%) in RPBE. These are too few for a pass.", "A lower arrangement may exist. A fragment that is no step's reactant has seldom had such a start.", "Of 161 random states and tops on covered faces, a search twice as long from another seed found one lower by over 0.1 eV for 29 (18%), by 1.12 eV at most, and only a higher one for 25. It found one for 1 of the 2 that had none.", "In 14 random cases with no spin in the narrower cells, VASP's r²SCAN+rVV10 gave the saddles' heights over their two ends within 0.008 eV of this program's on average (1.0% of their mean size), and 0.04 eV at worst."], "outcome": "The top is a saddle that was converged on DFT's forces, with a negative curvature along its mode. DFT relaxations from its two sides gave the structures before and after it. Those could stop at 0.05 eV/Å, so either may be a shelf and no true minimum. It's the highest point of a path of several stages, not all of which DFT followed. The reactants are still whole on both sides of this saddle, so it only changes how they're bound. A further search went on from there towards the products, and its top lies 0.07 eV lower in rev-vdW-DF2.", "top_above_the_reactants_eV": {"covered": {"rev-vdW-DF2": 0.68, "r²SCAN+rVV10": 0.67, "optB88-vdW": 0.68, "RPBE": 0.61, "range": "0.07 eV, 11% of their mean size (0.01 eV without RPBE)"}, "clean": {"rev-vdW-DF2": 0.44, "r²SCAN+rVV10": 0.47, "optB88-vdW": 0.46, "RPBE": 0.32}}, "top_above_the_free_molecule_eV": {"covered": {"rev-vdW-DF2": -0.93, "r²SCAN+rVV10": -1.58, "optB88-vdW": -1.01, "RPBE": 2.9, "range": "4.48 eV, 279% of their mean size (0.65 eV without RPBE)", "signs": "differ, but only by RPBE's"}, "clean": {"rev-vdW-DF2": -2.04, "r²SCAN+rVV10": -2.59, "optB88-vdW": -2.02, "RPBE": 0.65}}, "rise_of_the_top_from_the_clean_face_eV": {"rev-vdW-DF2": 1.11, "r²SCAN+rVV10": 1.01, "optB88-vdW": 1.01, "RPBE": 2.25, "range": "1.24 eV, 92% of their mean size (0.10 eV without RPBE)", "signs": "agree"}, "entrance": "PET-MAD pressed the molecule through the layer onto the slab and lifted it off in several ways, and DFT relaxed only the highest point of the lowest one or two, with the height of its centre held and springs that keep its bonds from stretching far, which can raise it. A point whose layer then moved by over 0.8 Å is passed over, so the easiest way in may be lower. It lay 4.1 Å from the slab, and at -0.54 eV against the free molecule in rev-vdW-DF2. So no clear barrier over the gas was seen, but the potential may hide one further in. The layer moved by up to 0.3 Å in that relaxation, so a point further in may lie higher.", "rates": {"about": "By transition-state theory, at kT/h over the highest in free energy of the top and the two sides, with no tunnelling, diffusion or count of equivalent paths. Where two fragments meet, a constant is per site, and is to be multiplied by both coverages. The adsorbate's atoms vibrate harmonically on a rigid slab, with imaginary modes and those under 50 cm⁻¹ raised to that, which understates the entropy of what is loosely bound. They leave out the layer's own vibrations and the entropy of its arrangements. The products apart have no energy here, so no rise to them is counted.", "°C": [200, 300, 400], "forward": {"rev-vdW-DF2_zero_point_change_to_the_top_eV": -0.04, "rev-vdW-DF2_prefactor_over_the_top_at_300_°C_per_s": "8.3e+12", "log10_rate_constant_per_s": {"rev-vdW-DF2": [6.0, 7.2, 8.1], "r²SCAN+rVV10": [6.2, 7.4, 8.2], "optB88-vdW": [6.1, 7.3, 8.2], "RPBE": [6.8, 7.9, 8.7], "range": [0.8, 0.7, 0.6], "range_without_RPBE": [0.2, 0.2, 0.1]}}, "from_the_gas": {"about": "Of an ideal gas that is trapped at every collision, and then either leaves or takes this step, on 15 sites a nm². It assumes a free way to where the path begins, which may be a ready hole in the layer, so the real chance may be orders of magnitude lower.", "collisions_per_site_and_s_at_10_Pa": [4300.0, 3900.0, 3600.0], "log10_chance_per_collision_if_the_way_in_is_free": {"rev-vdW-DF2": [0.0, -0.1, -0.5], "r²SCAN+rVV10": [0.0, 0.0, 0.0], "optB88-vdW": [0.0, 0.0, -0.2], "RPBE": [-38.4, -32.9, -29.1], "range": [38.4, 32.9, 29.1], "range_without_RPBE": [0.0, 0.1, 0.5]}}}, "in_rev-vdW-DF2": {"apart": {"Ir(C2H4)2(acac)*": "Ir to 3 Ir; C to 1 Ir (×2)"}, "along_the_path": {"before": {"eV_against_the_top_on_the_structures_mesh": -0.29, "parting_Ir1–O19_Å": 2.22, "bonded": "Ir to 3 Ir; C to 1 Ir (×2)"}, "top": {"eV_against_the_top_on_the_structures_mesh": 0.0, "parting_Ir1–O19_Å": 2.21, "bonded": "Ir to 3 Ir; C to 1 Ir (×2)"}, "after": {"eV_against_the_top_on_the_structures_mesh": -0.07, "parting_Ir1–O19_Å": 2.23, "bonded": "Ir to 3 Ir; C to 1 Ir (×2); O to 1 Ir"}}, "at_the_top": {"bonds_to_the_slab_Å": {"Ir1–Ir(s)": [2.7, 2.71, 2.71], "C8–Ir(s)": [2.11], "C20–Ir(s)": [2.22]}, "own_bonds_Å": {"Ir1–C2": 2.12, "Ir1–C5": 2.16, "C2–C5": 1.43, "Ir1–C11": 2.1, "C8–C11": 1.51, "C14–C18": 1.5, "Ir1–O19": 2.21, "C18–O19": 1.25, "C18–C20": 1.49, "C20–C22": 1.49, "C22–C23": 1.5, "C22–O27": 1.26}, "bader_charge_e": 0.04, "bader_charges_e": {"Ir1": 0.52, "C2": -0.07, "C5": -0.11, "C8": -0.1, "C11": -0.1, "C14": 0.01, "C18": 0.82, "O19": -1.1, "C20": -0.12, "C22": 0.85, "C23": -0.0, "O27": -1.1}, "work_function_eV": {"the_layer_alone": 6.1, "with_it": 5.06}, "wavenumbers_cm-1": "117i 54 69 82 94 109 115 123 124 143 152 159 184 191 220 242 248 259 301 364 375 399 448 452 485 498 512 544 580 650 674 726 767 790 818 848 897 948 958 968 973 975 990 992 1001 1038 1085 1140 1148 1175 1177 1180 1193 1279 1325 1332 1371 1381 1391 1405 1410 1416 1417 1465 1490 1523 2863 2892 2912 2943 2961 2972 2997 3025 3039 3042 3052 3066 3077 3102 3123", "to_the_nearest_spectators_Å": ["H25–O(l) 2.45", "H21–C(l) 2.52", "H21–C(l) 2.58"], "structure_Å": "Ir1 0.00 0.00 1.98; C2 1.26 -1.15 3.25; H3 1.14 -2.21 2.99; H4 2.29 -0.80 3.26; C5 0.27 -0.52 4.07; H6 0.55 0.33 4.69; H7 -0.57 -1.10 4.44; C8 2.66 1.64 1.95; H9 3.26 0.80 2.34; H10 3.17 2.57 2.27; C11 1.24 1.63 2.47; H12 1.29 1.64 3.57; H13 0.71 2.56 2.18; C14 -3.01 -2.81 3.61; H15 -3.75 -2.42 4.32; H16 -3.46 -3.68 3.12; H17 -2.11 -3.15 4.13; C18 -2.63 -1.75 2.60; O19 -1.41 -1.66 2.34; C20 -3.67 -0.80 2.11; H21 -4.63 -1.09 2.55; C22 -3.35 0.57 2.59; C23 -4.20 1.13 3.68; H24 -4.45 0.36 4.42; H25 -3.72 1.99 4.15; H26 -5.17 1.46 3.26; O27 -2.36 1.23 2.18; Ir(s) -1.26 -0.84 -0.27; Ir(s) 1.43 -0.83 -0.16; Ir(s) 0.08 1.51 -0.24; Ir(s) 2.79 1.53 -0.15; Ir(s) -3.97 -0.83 -0.09; O(l) -3.53 4.10 2.93; C(l) -5.65 -3.26 1.77; C(l) -7.01 -0.47 1.79"}}, "notes": ["Ir(C2H4)2(acac)* is bound differently on the clean face (Ir to 3 Ir; C to 1 Ir (×2); O to 1 Ir), so the two faces' values are of unlike states.", "The two faces' tops are bound in unlike ways, so their difference includes a change of path.", "In RPBE the reactant lies above the free molecule at this structure, so barriers and rates from that state mean little there."], "doubts": ["Some of these results are doubtful; see the notes after them."], "notes_on_the_results": {"doubts": ["On PET-MAD 23 of 112 starts of Ir(C2H4)2(acac)* on the clean face broke up, so it may split as it lands. Its state is only the lowest that stayed whole."]}, "run_times": ["a search for a fragment's layers with the learned potential PET-MAD (212 atoms): 5,103 s on 16 vCPUs (AMD EPYC).", "anneals by molecular dynamics, and relaxations with a learned potential, and not DFT (168 atoms): 141 s on one shared H100.", "relaxations with a learned potential, and not DFT (168 atoms): 1 s on one shared H100.", "rev-vdW-DF2 relaxation of a slab in our DFT code, 4 runs (168 atoms): 200 to 463 s each on 16 vCPUs (AMD EPYC, Intel Xeon).", "a run of our DFT code that needed more memory, 3 runs (168 to 195 atoms): 475 to 694 s each on 16 vCPUs (AMD EPYC, Intel Xeon).", "rev-vdW-DF2 single point on a slab in our DFT code, with a search for lower electronic states, 3 runs (168 to 195 atoms): 722 to 1,028 s each on 32 vCPUs (AMD EPYC, Intel Xeon).", "a search for a fragment's poses with the learned potential PET-MAD (177 atoms): 3,212 s on 16 vCPUs (AMD EPYC).", "a search for a step's saddles with the learned potential PET-MAD, 3 runs (177 to 195 atoms): 2,167 to 7,112 s each on 16 vCPUs (AMD EPYC, Intel Xeon).", "a search for a fragment's poses among spectators with the learned potential PET-MAD (195 atoms): 2,280 s on 16 vCPUs (Intel Xeon).", "rev-vdW-DF2 search for a saddle and its ends in our DFT code, with the learned potential PET-MAD choosing the steps, 2 runs (195 atoms): 2,797 to 3,111 s each on 16 vCPUs (AMD EPYC).", "r²SCAN+rVV10 single point on a slab in our DFT code, with a search for lower electronic states, 2 runs (168 to 195 atoms): 980 to 1,128 s each on 16 vCPUs (Intel Xeon).", "optB88-vdW single point on a slab in our DFT code, with a search for lower electronic states, 2 runs (168 to 195 atoms): 261 to 270 s each on 16 vCPUs (AMD EPYC).", "RPBE single point on a slab in our DFT code, with a search for lower electronic states, 2 runs (168 to 195 atoms): 236 to 248 s each on 16 vCPUs (AMD EPYC).", "rev-vdW-DF2 single point on a slab in our DFT code, with a search for lower electronic states (168 atoms): 275 s on 16 vCPUs (Intel Xeon).", "rev-vdW-DF2 force constants of an adsorbate by finite differences in our DFT code, 5 runs (195 atoms): 1,751 to 3,149 s each on 16 vCPUs (AMD EPYC, Intel Xeon)."]}